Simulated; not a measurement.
{"formula": "Sr2CuO2Cl", "space_group": "R-3m", "property": "effective masses", "method": {"name": "r²SCAN without spin–orbit coupling or phonons, as the bare bands' conductivity masses, averaged over each edge's carriers at 300 K", "program": "The DFT code and BoltzTraP2 26.3.1", "known_error": "We have no test on bands as narrow as its holes', whose masses depend strongly on the functional, and whose real carriers often hop as small polarons, while in our tests the electrons' masses of 12 semiconductors were 8% off HSE06's."}, "notes": ["A carrier's mass is the harmonic mean over directions.", "The distance to the next band is the least at one k-point, among the states within 0.1 eV of the edge.", "Values are capped at 50 mₑ. A heavier mass is only rough, and the interpolation's noise can make it far too light.", "Coordinates of k are in the reciprocal axes of the conventional cell.", "The remaining notes are on the crystal's structure and ground state.", "r²SCAN puts Cu's and Ag's filled d levels too high, so such a compound's gap is typically 0.8 to 1.5 eV too narrow, and can close."], "caution": "Some of these results are doubtful; see the notes after them.", "values": {"electron_mass_mₑ": 0.92, "electron_masses_by_direction_mₑ": {"in the ab plane": 0.9, "along c": 0.95}, "electron_density_of_states_mass_mₑ": 1.1, "effective_density_of_conduction_states_at_300_K_per_cm3": 2.8e+19, "conduction_bottom_at": "Γ", "distance_to_the_next_conduction_band_eV": 1.31, "hole_mass_mₑ": 19, "hole_masses_by_direction_mₑ": {"in the ab plane": 12, "along c": "over 50"}, "hole_density_of_states_mass_mₑ": 27, "effective_density_of_valence_states_at_300_K_per_cm3": 3.5e+21, "valence_top_at": "zone-boundary point k = (0.5, 0, 0.5)", "distance_to_the_next_valence_band_eV": 0.05}, "structure": {"cell": {"a": 4.012, "c": 27.456}, "sites": [["Sr", "6c", 0, 0, 0.2441], ["Cu", "3a", 0, 0, 0], ["O", "6c", 0, 0, 0.0653], ["Cl", "3b", 0, 0, 0.5]], "relaxed_in": "r²SCAN", "starting_structure": "a measured one from the Crystallography Open Database"}, "ground_state": {"method": "r²SCAN", "program": "dft", "energy_above_hull_meV_per_atom": 0, "magnetic_order": "none"}, "notes_on_the_results": {"notes": ["Holes, whose edge lies at the zone-boundary point k = (0.5, 0, 0.5): 12.5 mₑ in the ab plane and 670 along c, with a harmonic mean of 18.6. Their density-of-states mass, with all bands and valleys, is 26.7 mₑ. At the edge's own wavevector, the next band lies 0.13 eV lower. Among the states within 0.1 eV of the edge, that vertical distance falls to about 0.05 eV.", "HSE06 puts the valence top near k = (0.3, 0.3, 0), so the holes' masses may differ from these.", "The remaining notes are on the crystal's structure and ground state.", "The crystal's relaxation began in space group P3_121 with 18 atoms in the primitive cell, and ended within 0.03 Å of the higher symmetry of space group R-3m."]}, "run_times": {"this_property": ["r²SCAN single point with band energies, 3 runs (6 atoms, 100 k-points): from 8 s (bands at 50 k-points) to 20 s (bands at 148 k-points) on 4 vCPUs, summing to 47 s.", "r²SCAN single point with band energies, 2 runs (6 atoms, 100 k-points, bands at 320 k-points): 11 to 12 s each on 16 vCPUs (AMD EPYC).", "BoltzTraP2, band interpolation and Boltzmann transport (6 atoms, 4 bands, 297 irreducible k-points): 9 s on 4 vCPUs (AMD EPYC).", "Together these used 9.9 vCPU-minutes."]}}